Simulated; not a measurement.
{"material": "amorphous Si₅₄Mg₂₆Ti₂₀ oxide", "nominal_atomic_percent": {"Mg": 9.49, "O": 63.5, "Si": 19.71, "Ti": 7.3}, "how_its_cells_were_made": "The learned potential PET-MAD-S 1.6 cooled 6 melts of about 100 atoms (starting temperature 3600 to 4300 K) at 80 to 94 K/ps, with its pressure corrected to DFT's, to 45% of their starting temperature, and then to 300 K in a few ps. VASP, in r²SCAN+rVV10 without spin, then relaxed each glass's atoms and volume at 0 K. Springs kept the hot anions from pairing. So fast a quench leaves more disorder than a real glass has, and the composition may really crystallise or unmix.", "cell": "Number 2 of 6. One cell's values scatter about the glass's.", "atoms_in_the_cell": {"Mg": 9, "O": 65, "Si": 20, "Ti": 8}, "structure": {"method": "A learned potential's quench, last relaxed in r²SCAN+rVV10 by our DFT code.", "cubic_cell_side_angstrom": 10.91, "positions_angstrom": {"Mg": [[3.27, 9.47, 6.61], [10.56, 4.67, 9.77], [4.95, 9.1, 1.52], [7.0, 3.48, 2.24], [6.7, 4.97, 5.66], [9.17, 9.1, 0.83], [5.35, 2.42, 4.37], [5.92, 10.52, 5.56], [9.92, 1.29, 2.28]], "O": [[3.28, 2.3, 5.56], [10.15, 4.12, 8.01], [4.91, 3.09, 2.58], [5.9, 0.12, 1.46], [9.83, 6.52, 6.85], [7.39, 0.17, 7.9], [10.56, 5.21, 3.0], [9.59, 2.13, 4.56], [8.79, 4.44, 5.76], [0.86, 1.14, 5.64], [3.35, 9.81, 10.65], [2.53, 5.48, 7.75], [4.06, 10.63, 5.15], [4.69, 5.39, 1.55], [7.98, 1.69, 2.21], [0.54, 4.81, 5.74], [9.44, 0.02, 6.25], [7.42, 9.18, 5.02], [3.58, 9.45, 2.71], [8.33, 7.19, 3.58], [6.26, 5.93, 10.34], [8.44, 4.6, 10.42], [7.23, 6.7, 6.73], [6.1, 7.77, 2.19], [1.8, 7.63, 0.23], [1.98, 9.38, 4.87], [10.4, 8.49, 5.08], [4.38, 7.55, 0.05], [8.64, 8.82, 7.59], [9.02, 2.17, 10.15], [1.57, 3.91, 9.79], [7.6, 5.34, 2.21], [9.96, 10.91, 0.76], [8.41, 6.69, 9.04], [1.26, 3.07, 3.89], [8.32, 7.2, 0.66], [3.41, 1.7, 0.51], [6.06, 6.29, 4.34], [5.21, 3.83, 6.12], [1.4, 1.15, 10.0], [3.02, 10.75, 8.04], [2.53, 3.94, 1.46], [6.38, 0.71, 4.01], [3.89, 5.1, 9.95], [7.12, 3.44, 4.24], [1.43, 6.85, 4.19], [1.58, 7.78, 6.68], [0.13, 2.39, 0.99], [2.39, 0.79, 3.54], [10.35, 8.6, 10.33], [3.16, 4.88, 3.75], [6.97, 2.88, 8.69], [5.09, 0.91, 9.76], [2.91, 7.92, 8.77], [9.9, 10.87, 8.81], [5.34, 1.47, 7.02], [10.13, 8.16, 2.37], [8.03, 9.93, 2.48], [10.19, 10.78, 3.75], [5.11, 8.64, 6.35], [3.52, 3.09, 8.19], [6.55, 2.95, 0.3], [7.75, 2.14, 6.37], [10.61, 6.03, 0.41], [0.63, 6.61, 9.04]], "Si": [[8.89, 10.41, 7.67], [0.31, 7.33, 10.53], [7.84, 6.17, 10.44], [6.86, 1.69, 7.62], [7.11, 0.37, 2.6], [6.88, 6.64, 2.93], [1.85, 6.93, 8.01], [4.8, 5.97, 0.06], [2.86, 4.4, 8.92], [8.36, 2.98, 5.15], [1.05, 8.06, 5.11], [4.26, 2.75, 6.79], [1.95, 1.87, 4.67], [8.57, 7.22, 7.55], [3.04, 8.26, 10.36], [10.3, 0.73, 5.11], [3.8, 4.3, 2.4], [7.75, 3.12, 10.11], [3.07, 10.25, 3.94], [10.13, 4.92, 6.65]], "Ti": [[1.75, 2.69, 0.39], [10.42, 0.93, 10.28], [3.17, 0.44, 9.62], [9.54, 6.38, 2.13], [5.2, 1.57, 0.46], [6.36, 7.81, 5.49], [9.17, 8.95, 3.8], [1.23, 4.97, 4.04]]}}, "density": {"method": "The volume that VASP's r²SCAN+rVV10 gave after the learned potential's quench.", "known_error": "It was 4% from the measured density (root mean square) in 45 oxide glasses and dense films.", "g_per_cm3": 2.82}, "thermal_conductivity": {"method": "Calculated by the harmonic theory of Allen and Feldman, in r²SCAN+rVV10 without spin, by our plane-wave PAW DFT code. That relaxed the cell's atoms again at its volume, to 0.003 eV/Å, and found its force constants by perturbation theory, at 500 eV and Γ. They were interpolated to 4×4×4 wavevectors, with the long-ranged forces of the Born charges. A mode's diffusivity sums its couplings to the others by the heat flux, and we gave that sum's delta function a Gaussian's standard deviation of 1.3 meV, which is four spacings of the lower half of the modes. The modes have Bose–Einstein statistics, and the structure is frozen at every temperature. Anharmonicity, the long free paths of sound waves, any electrons' heat and a film's interfaces are left out.", "known_error": "It usually reads low, and it failed its check on films. For about 55 bulk oxide glasses at room temperature, it gave a median 0.8 of the measured value, and 0.65 to 1.1 for eight in ten. About a quarter of those were measured as diffusivities, which we multiplied by our own heat capacities. For 19 oxide and nitride films the median was 0.8 too, but that range was 0.5 to 1.6, and it predicted the changes between one laboratory's films no better than assuming none. In–Zn and In–Ga–Zn oxides read 0.45 to 0.75, and no oxide of Hf or Zr could be checked. Other temperatures are nearly unchecked, and the cold values can be much lower still, as Si₃N₄'s was at 100 K.", "at_300_k_w_per_m_k": 0.999, "along_x_y_and_z_at_300_k_w_per_m_k": [1.02, 1.04, 0.937], "by_temperature_w_per_m_k": {"100 K": 0.489, "150 K": 0.69, "200 K": 0.83, "250 K": 0.928, "300 K": 0.999, "400 K": 1.09, "500 K": 1.15, "600 K": 1.19}}, "dielectric_response": {"method": "Perturbation theory in r²SCAN+rVV10 by our DFT code, on a shifted 2×2×2 mesh, with the ions' part from the harmonic modes at Γ. One soft mode can dominate that part in a cell.", "known_error": "These weren't themselves checked against measurements. In 356 oxide cells both constants were a median 2% above those of a method in VASP, whose static constant erred by about 25% against measured oxides. That one was 1.6 to 1.8 times too high for five of nine films with much La or Zr, and only 0.4 to 0.6 of the four highest measured constants, those of Nb₂O₅, SrTa₂O₆, LaLuO₃ and a bismuth borate.", "electronic_dielectric_constant": 2.89, "static_dielectric_constant": 7.98, "mean_born_charges_e": {"Mg": 2.16, "O": -1.85, "Si": 3.4, "Ti": 4.1}}, "run_times": ["r²SCAN+rVV10 relaxation, perturbation theory with a field and Allen–Feldman sums in our DFT code (102 atoms): 450 s on 16 vCPUs (AMD EPYC)."]}